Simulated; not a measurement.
{"material": "HfO2 with Sm on 18.8% of the cation sites and compensating vacancies on 4.69% of the O sites, stress-free", "wanted": "its permittivity, stiffness and piezoelectric constants", "series": ["HfO2 with 6 X on cation sites and 3 anion vacancies, in a cell of 32 formula units, stress-free: the element X changes", "HfO2 with 2n Sm on cation sites and n anion vacancies, in a cell of 32 formula units, stress-free: the number n changes", "Fluorite oxides with 6 Sm on cation sites and 3 anion vacancies, in a cell of 32 formula units, stress-free: the host changes"], "method": "Plane-wave PAW DFT in our DFT code, at 0 K, in a neutral periodic cell of 32 formula units, Hf26Sm6O61, with a smooth cutoff centred at 570 eV (510 in HSE06). Structures were searched with the learned potential PET-MAD, and relaxed on the forces of r²SCAN+rVV10. The cations are in one fixed quasi-random arrangement. Vacancies and guest anions are on the lowest sites that a search of each stress-free phase found. The search for the tetragonal phase leans against forms in which Hf and Zr lose their eighth bond, so such a form can lie lower. The cell's edges are relaxed and its angles held, but for the monoclinic one. The 4f shell of Sm is held in the core. Values in r²SCAN, PBEsol, LDA and HSE06 are each relaxed again in that functional, on its own lattice. Gaps are between the last filled and the first empty level on four k-points that include Γ, after a search for lower electronic states. Optical permittivities and Born charges are by perturbation theory, on k-points that our DFT code refines. The ions' harmonic response, the stiffness and the Berry phases are by finite differences on the k-point (¼, ¼, ¼), and in HSE06 on those four points.", "definitions": "Permittivities are relative and at fixed strain, stiffnesses are at fixed field, and piezoelectric constants are the proper ones. All are those of one domain, with no part from moving walls, hopping defects or a change of phase. Axes 1, 2 and 3 are x, y and z, which lie along or near each cell's a, b and c. In the polar phase a is the long axis, and c points along the polarisation as counted from the fluorite structure. The tetragonal phase has a cell like the fluorite's, and its fourfold axis is that of its largest shift, which is usually a. d33f is along c, with the plane across it clamped. A mean is a third of the trace. The effective polar frequency is that at which one vibration with all the Born charges' strength would give the ions' part of the permittivity. The shifts are means along axis 3, for a field or a strain along it, and linearity is tested only there. Coordinations are Hoppe's effective ones.", "known_errors": ["Mean errors of r²SCAN+rVV10 against measurements at room temperature, with marks that were set beforehand: monoclinic and polar fluorites' static permittivity, 17% on 4 values (mark 25%); bulk yttria-stabilised zirconia's static permittivity, 21% on 4 values (mark 20%) and 44% on 1 change with doping, which misses; doped tetragonal and cubic films' static permittivity, 41% on 6 values (mark 25%), which misses; yttria-stabilised zirconia's optical permittivity, 9% on 1 value (mark 10%).", "For HfO2 and its alloys alone, the sizes were off by these amounts: static permittivity −31 to +145% (8 values).", "For ZrO2 and its alloys alone, the sizes were off by these amounts: static permittivity −11 to +27% (6 values); optical permittivity +9% (1 value).", "Laboratories differ by up to about half on these permittivities. Stiffnesses, piezoelectric constants, strained films and uncompensated vacancies weren't checked against measurements.", "Against denser k-meshes, in one or two doped cells, the semilocal permittivities, stiffnesses and e33 moved by 0.2% at most, and the shears' e by under 2%, but the one k-point splits tetragonal HfO2's two equal principal values by up to 6%.", "In 16 polar cells VASP, along our DFT code's patterns of shifts, differed on average by 2.9% in the ions' part of ε33, 3.7% in e33 and 0.6% in C33.", "In 3 doped hafnias, the standard deviation between two or three quasi-random arrangements was 0 to 2% in the monoclinic phase's mean static permittivity, 1 to 5% in the polar one's, 18 to 39% in the tetragonal one's and 7 to 43% in e33.", "In 5 doped zirconias, the standard deviation between two or three quasi-random arrangements was 0 to 1% in the monoclinic phase's mean static permittivity, 1 to 10% in the polar one's, 2 to 7% in the tetragonal one's and 3 to 32% in e33."], "doubts": ["Some of these results are doubtful; see the notes after them."], "phases": {"polar orthorhombic (Pca2₁)": {"mean_static_permittivity": {"r²SCAN+rVV10": 23.8, "r²SCAN": 24.9, "PBEsol": 25.8, "LDA": 24.7, "HSE06": 24.4}, "static_permittivity_11_22_33": {"r²SCAN+rVV10": [21.1, 23.5, 26.7], "r²SCAN": [21.7, 24.7, 28.3], "PBEsol": [22.5, 25.5, 29.4], "LDA": [21.5, 24.0, 28.8], "HSE06": [20.8, 23.8, 28.5]}, "mean_optical_permittivity": {"r²SCAN+rVV10": 4.6, "r²SCAN": 4.57, "PBEsol": 4.98, "LDA": 5.0, "HSE06": 4.29}, "e33_C_per_m2": {"r²SCAN+rVV10": -0.7, "r²SCAN": -0.54, "PBEsol": -0.56, "LDA": -0.77, "HSE06": -0.52}, "e31_C_per_m2": {"r²SCAN+rVV10": -0.45, "r²SCAN": -0.5, "PBEsol": -0.21, "LDA": 0.04, "HSE06": -0.44}, "e32_C_per_m2": {"r²SCAN+rVV10": -0.53, "r²SCAN": -0.47, "PBEsol": -0.32, "LDA": -0.2, "HSE06": -0.36}, "e15_C_per_m2": {"r²SCAN+rVV10": 0.16, "r²SCAN": 0.14, "PBEsol": 0.17, "LDA": 0.22, "HSE06": 0.12}, "e24_C_per_m2": {"r²SCAN+rVV10": 0.53, "r²SCAN": 0.57, "PBEsol": 0.59, "LDA": 0.59, "HSE06": 0.51}, "d33_pm_per_V": {"r²SCAN+rVV10": -1.7, "r²SCAN": -1.1, "PBEsol": -1.6, "LDA": -2.6, "HSE06": -1.1}, "d31_pm_per_V": {"r²SCAN+rVV10": -0.6, "r²SCAN": -1.1, "PBEsol": 0.0, "LDA": 1.0, "HSE06": -0.9}, "d32_pm_per_V": {"r²SCAN+rVV10": -0.8, "r²SCAN": -0.7, "PBEsol": -0.4, "LDA": 0.0, "HSE06": -0.5}, "d15_pm_per_V": {"r²SCAN+rVV10": 2.5, "r²SCAN": 2.4, "PBEsol": 2.7, "LDA": 3.1, "HSE06": 2.2}, "d24_pm_per_V": {"r²SCAN+rVV10": 7.1, "r²SCAN": 7.7, "PBEsol": 8.5, "LDA": 7.9, "HSE06": 6.9}, "d33f_pm_per_V": {"r²SCAN+rVV10": -1.91, "r²SCAN": -1.47, "PBEsol": -1.55, "LDA": -2.03, "HSE06": -1.38}, "C11_C22_C33_GPa": {"r²SCAN+rVV10": [348, 385, 377], "r²SCAN": [332, 377, 373], "PBEsol": [334, 372, 367], "LDA": [369, 399, 389], "HSE06": [330, 382, 379]}, "C23_C13_C12_GPa": {"r²SCAN+rVV10": [135, 119, 132], "r²SCAN": [131, 111, 124], "PBEsol": [132, 117, 127], "LDA": [147, 135, 145], "HSE06": [129, 108, 120]}, "C44_C55_C66_GPa": {"r²SCAN+rVV10": [79, 67, 81], "r²SCAN": [77, 63, 77], "PBEsol": [74, 62, 76], "LDA": [79, 70, 84], "HSE06": [79, 62, 77]}, "Hill_bulk_and_shear_moduli_GPa": {"r²SCAN+rVV10": [208, 91], "r²SCAN": [201, 88], "PBEsol": [202, 85], "LDA": [223, 93], "HSE06": [200, 89]}, "gap_eV": {"r²SCAN+rVV10": 4.26, "r²SCAN": 4.32, "PBEsol": 3.85, "LDA": 3.82, "HSE06": 5.42}, "lattice_constants_A": {"r²SCAN+rVV10": [5.238, 5.122, 5.142], "r²SCAN": [5.256, 5.135, 5.156], "PBEsol": [5.23, 5.117, 5.139], "LDA": [5.18, 5.076, 5.095], "HSE06": [5.253, 5.136, 5.157]}, "what_explains_them_in_r²SCAN+rVV10": {"volume_per_cation_site_A3": 34.49, "density_g_per_cm3": 9.808, "by_element": {"Sm": {"coordination": 7.0, "bond_A": 2.355, "bader_charge_e": 2.21, "mean_born_charge_e": 4.07, "shift_against_O_pm_per_MV_per_cm": 1.33, "shift_against_O_pm_per_percent_of_strain": -1.31}, "Hf": {"coordination": 6.5, "bond_A": 2.128, "bader_charge_e": 2.72, "mean_born_charge_e": 5.13, "shift_against_O_pm_per_MV_per_cm": 0.93, "shift_against_O_pm_per_percent_of_strain": -0.44}, "O": {"coordination": 3.3, "bond_A": 2.152, "bader_charge_e": -1.38, "mean_born_charge_e": -2.59}}, "largest_shear_stress_that_the_held_shape_leaves_GPa": 1.9, "anions'_mean_polar_shift_A": 0.184, "vacancies'_and_guest_anions'_sites": [{"what": "anion vacancy", "bonded_sites": ["Hf", "Sm", "Sm"], "nearest_dopant_A": 2.1, "nearest_vacancy_A": 6.4}, {"what": "anion vacancy", "bonded_sites": ["Hf", "Hf", "Hf"], "nearest_dopant_A": 4.2, "nearest_vacancy_A": 3.0}, {"what": "anion vacancy", "bonded_sites": ["Hf", "Hf", "Hf"], "nearest_dopant_A": 3.7, "nearest_vacancy_A": 3.0}], "effective_polar_frequency_per_cm": 272, "ions'_part_of_the_permittivity_33": {"linear": 22.2, "between fields of ±1 MV/cm": 22.3}, "with_the_ions_clamped": {"e33_C_per_m2": 0.37, "C33_GPa": 424}, "ions'_part_of_e33_C_per_m2": {"linear": -1.08, "between strains of ±0.5%": -1.08}}}, "tetragonal (P4₂/nmc)": {"mean_static_permittivity": {"r²SCAN+rVV10": 36.9, "r²SCAN": 29.8, "PBEsol": 32.0, "LDA": 26.7, "HSE06": 28.8}, "static_permittivity's_principal_values": {"r²SCAN+rVV10": [25.0, 32.6, 53.1], "r²SCAN": [26.4, 29.4, 33.7], "PBEsol": [26.4, 31.6, 37.9], "LDA": [24.4, 27.3, 28.4], "HSE06": [25.2, 29.0, 32.2]}, "mean_optical_permittivity": {"r²SCAN+rVV10": 4.64, "r²SCAN": 4.61, "PBEsol": 5.03, "LDA": 5.05, "HSE06": 4.33}, "gap_eV": {"r²SCAN+rVV10": 4.48, "r²SCAN": 4.56, "PBEsol": 3.97, "LDA": 3.9, "HSE06": 5.74}, "lattice_constants_A": {"r²SCAN+rVV10": [5.15, 5.141, 5.142], "r²SCAN": [5.18, 5.15, 5.161], "PBEsol": [5.141, 5.136, 5.137], "LDA": [5.095, 5.093, 5.092], "HSE06": [5.175, 5.15, 5.16]}, "share_of_Hf_and_Zr_with_eight_bonds_of_those_that_vacancies_allow": {"r²SCAN+rVV10": 0.31, "r²SCAN": 0.37, "PBEsol": 0.25, "LDA": 0.31, "HSE06": 0.37}, "no_value": {"r²SCAN+rVV10": "It's unstable against some strain, so nothing that rests on its stiffness is given."}, "note": "In r²SCAN+rVV10 it's nearer to the cubic phase than to the tetragonal one.", "what_explains_them_in_r²SCAN+rVV10": {"volume_per_cation_site_A3": 34.04, "density_g_per_cm3": 9.937, "by_element": {"Sm": {"coordination": 7.4, "bond_A": 2.381, "bader_charge_e": 2.22, "mean_born_charge_e": 4.07, "shift_against_O_pm_per_MV_per_cm": 0.9}, "Hf": {"coordination": 6.6, "bond_A": 2.135, "bader_charge_e": 2.73, "mean_born_charge_e": 5.22, "shift_against_O_pm_per_MV_per_cm": 1.23}, "O": {"coordination": 3.4, "bond_A": 2.16, "bader_charge_e": -1.38, "mean_born_charge_e": -2.63}}, "largest_shear_stress_that_the_held_shape_leaves_GPa": 0.4, "anions'_mean_tetragonal_shift_along_a_b_c_A": [0.02, 0.03, 0.07], "vacancies'_and_guest_anions'_sites": [{"what": "anion vacancy", "bonded_sites": ["Hf", "Hf", "Hf", "Sm"], "nearest_dopant_A": 2.2, "nearest_vacancy_A": 3.6}, {"what": "anion vacancy", "bonded_sites": ["Hf", "Hf", "Hf", "Hf"], "nearest_dopant_A": 4.3, "nearest_vacancy_A": 5.7}, {"what": "anion vacancy", "bonded_sites": ["Hf", "Hf", "Hf", "Sm"], "nearest_dopant_A": 2.2, "nearest_vacancy_A": 3.6}], "effective_polar_frequency_per_cm": 213, "ions'_part_of_the_permittivity_33": {"linear": 25.1, "between fields of ±1 MV/cm": 28.5}}}, "monoclinic (P2₁/c)": {"mean_static_permittivity": {"r²SCAN+rVV10": 17.3, "r²SCAN": 17.8, "PBEsol": 18.1, "LDA": 17.2, "HSE06": 17.1}, "static_permittivity's_principal_values": {"r²SCAN+rVV10": [15.3, 17.9, 18.8], "r²SCAN": [15.7, 18.4, 19.3], "PBEsol": [16.0, 18.7, 19.7], "LDA": [15.2, 17.7, 18.7], "HSE06": [15.2, 17.5, 18.4]}, "mean_optical_permittivity": {"r²SCAN+rVV10": 4.45, "r²SCAN": 4.42, "PBEsol": 4.8, "LDA": 4.83, "HSE06": 4.15}, "Hill_bulk_and_shear_moduli_GPa": {"r²SCAN+rVV10": [186, 85]}, "gap_eV": {"r²SCAN+rVV10": 4.31, "r²SCAN": 4.33, "PBEsol": 3.82, "LDA": 3.8, "HSE06": 5.41}, "lattice_constants_A": {"r²SCAN+rVV10": [5.333, 5.198, 5.214], "r²SCAN": [5.356, 5.215, 5.226], "PBEsol": [5.331, 5.196, 5.215], "LDA": [5.278, 5.151, 5.172], "HSE06": [5.359, 5.223, 5.226]}, "what_explains_them_in_r²SCAN+rVV10": {"angles_deg": [90.0, 90.0, 98.3], "volume_per_cation_site_A3": 35.75, "density_g_per_cm3": 9.462, "by_element": {"Sm": {"coordination": 6.6, "bond_A": 2.332, "bader_charge_e": 2.19, "mean_born_charge_e": 3.99, "shift_against_O_pm_per_MV_per_cm": 0.61}, "Hf": {"coordination": 6.4, "bond_A": 2.119, "bader_charge_e": 2.71, "mean_born_charge_e": 5.06, "shift_against_O_pm_per_MV_per_cm": 0.54}, "O": {"coordination": 3.3, "bond_A": 2.142, "bader_charge_e": -1.37, "mean_born_charge_e": -2.55}}, "largest_shear_stress_that_the_held_shape_leaves_GPa": 0.8, "vacancies'_and_guest_anions'_sites": [{"what": "anion vacancy", "bonded_sites": ["Hf", "Sm", "Sm"], "nearest_dopant_A": 2.0, "nearest_vacancy_A": 5.6}, {"what": "anion vacancy", "bonded_sites": ["Hf", "Hf", "Hf"], "nearest_dopant_A": 3.8, "nearest_vacancy_A": 5.2}, {"what": "anion vacancy", "bonded_sites": ["Hf", "Hf", "Hf"], "nearest_dopant_A": 3.6, "nearest_vacancy_A": 5.2}], "effective_polar_frequency_per_cm": 326, "ions'_part_of_the_permittivity_33": {"linear": 13.3, "between fields of ±1 MV/cm": 13.4}}}}, "changes": {"from": "HfO2, stress-free", "the polar phase's mean static permittivity": {"r²SCAN+rVV10": 2.9, "r²SCAN": 3.3, "PBEsol": 3.5, "LDA": 3.6, "HSE06": 3.6, "methods_agree_on_the_sign": "yes"}, "the polar phase's e33, in C/m²": {"r²SCAN+rVV10": 0.7, "r²SCAN": 0.73, "PBEsol": 0.78, "LDA": 0.7, "HSE06": 0.78, "methods_agree_on_the_sign": "yes"}, "the polar phase's d33 with its plane clamped, in pm/V": {"r²SCAN+rVV10": 1.51, "r²SCAN": 1.63, "PBEsol": 1.87, "LDA": 1.61, "HSE06": 1.73, "methods_agree_on_the_sign": "yes"}, "the tetragonal phase's mean static permittivity": {"r²SCAN+rVV10": -42.7, "r²SCAN": -92.3, "PBEsol": -53.4, "LDA": -29.5, "HSE06": -52.5, "methods_agree_on_the_sign": "yes"}, "the monoclinic phase's mean static permittivity": {"r²SCAN+rVV10": 0.0, "r²SCAN": 0.2, "PBEsol": -0.1, "LDA": -0.3, "HSE06": 0.1, "methods_agree_on_the_sign": "too close to tell"}}, "r²SCAN+rVV10_structure_of_the_polar_phase": {"cell_A": [[10.476, 0.0, 0.0], [0.0, 10.244, 0.0], [0.0, 0.0, 10.284]], "fractional_positions": {"Sm": "0.9974 0.0078 0.0033; 0.7589 0.4938 0.7405; 0.4866 0.7694 0.7335; 0.5026 0.5015 0.4917; 0.4982 0.2445 0.2464; 0.2676 0.4926 0.7485", "Hf": "0.9877 0.9858 0.5137; 0.0184 0.7478 0.7507; 0.0183 0.7522 0.2540; 0.9823 0.4946 0.0013; 0.9910 0.4799 0.4961; 0.0140 0.2598 0.7551; 0.9892 0.2557 0.2430; 0.7649 0.9856 0.7513; 0.7763 0.9883 0.2644; 0.7434 0.7742 0.0189; 0.7422 0.7516 0.5061; 0.7614 0.4862 0.2532; 0.7318 0.2627 0.0007; 0.7303 0.2472 0.5022; 0.4886 0.9936 0.9901; 0.5062 0.9917 0.4847; 0.5187 0.7568 0.2427; 0.4879 0.4925 0.0035; 0.5147 0.2521 0.7571; 0.2413 0.9945 0.7605; 0.2670 0.9837 0.2383; 0.2326 0.7552 0.9989; 0.2360 0.7683 0.4979; 0.2625 0.5014 0.2399; 0.2373 0.2660 0.0136; 0.2446 0.2628 0.4976", "O": "0.8599 0.8473 0.8755; 0.8844 0.8479 0.6291; 0.8785 0.8520 0.3827; 0.8824 0.8560 0.1380; 0.9349 0.5912 0.8305; 0.8464 0.5906 0.5548; 0.9390 0.5802 0.3126; 0.8144 0.5962 0.0676; 0.8750 0.3397 0.8795; 0.8887 0.3431 0.6191; 0.8595 0.3516 0.3743; 0.8791 0.3673 0.1232; 0.9276 0.0884 0.8045; 0.8237 0.0840 0.5752; 0.9347 0.0957 0.3500; 0.8367 0.1232 0.1183; 0.6209 0.8804 0.8816; 0.6358 0.8976 0.6151; 0.6248 0.8704 0.3756; 0.6413 0.9036 0.1337; 0.6248 0.6424 0.6220; 0.6735 0.6395 0.3424; 0.5762 0.6648 0.0697; 0.6152 0.3833 0.8818; 0.6330 0.3647 0.6246; 0.6291 0.3730 0.3696; 0.6337 0.3962 0.1226; 0.6784 0.1462 0.8279; 0.5586 0.1456 0.5844; 0.6517 0.1134 0.3553; 0.5836 0.1488 0.0614; 0.3484 0.8709 0.8806; 0.3653 0.9212 0.6080; 0.3776 0.8578 0.3634; 0.3902 0.8635 0.1211; 0.4580 0.5816 0.8348; 0.3545 0.6448 0.5856; 0.4286 0.5969 0.2962; 0.3184 0.5955 0.0665; 0.3719 0.3408 0.8848; 0.3782 0.3292 0.6219; 0.3462 0.3800 0.3744; 0.3722 0.3702 0.1235; 0.4178 0.0895 0.8210; 0.3476 0.1133 0.3871; 0.3479 0.1054 0.0992; 0.1115 0.8856 0.8685; 0.1296 0.8784 0.6286; 0.1228 0.9054 0.3760; 0.1421 0.8772 0.1308; 0.1790 0.6636 0.8354; 0.0903 0.6406 0.5796; 0.1802 0.6574 0.3344; 0.0686 0.6538 0.0820; 0.1144 0.3832 0.8835; 0.1270 0.3783 0.6186; 0.1077 0.3461 0.3750; 0.1233 0.3934 0.1274; 0.1619 0.1412 0.8716; 0.1241 0.1244 0.5984; 0.1198 0.1384 0.1535"}}, "notes_on_the_results": {"doubts": ["In every method the polar cell lies 35 to 39% of the way from the pure phase to the tetragonal phase, so its piezoelectric constants can be far from an undistorted one's.", "In every method the tetragonal cell has distorted with the cell's own period, and only 25 to 37% of the Hf and Zr that could have eight bonds keep them. That can halve its permittivity.", "In r²SCAN+rVV10 the tetragonal cell would deform if it were wholly free, so its permittivity is only that of a held cell. The other methods weren't tested for that."]}, "run_times": ["one phase's search with PET-MAD, and its r²SCAN+rVV10 relaxations in our DFT code, 6 runs (93 atoms): 1,156 to 6,276 s each on 8 vCPUs (AMD EPYC).", "r²SCAN+rVV10 relaxations and responses to fields and strains, for 3 phases, in our DFT code (93 atoms): 4,566 s on 16 vCPUs (AMD EPYC).", "the phases relaxed again in r²SCAN, in our DFT code, with steps from PET-MAD (93 atoms): 365 s on 8 vCPUs (AMD EPYC).", "r²SCAN relaxations and responses to fields and strains, for 3 phases, in our DFT code (93 atoms): 2,769 s on 16 vCPUs (AMD EPYC).", "the phases relaxed again in PBEsol, in our DFT code, with steps from PET-MAD (93 atoms): 331 s on 8 vCPUs (AMD EPYC).", "PBEsol relaxations and responses to fields and strains, for 3 phases, in our DFT code (93 atoms): 1,850 s on 16 vCPUs (AMD EPYC).", "the phases relaxed again in LDA, in our DFT code, with steps from PET-MAD (93 atoms): 234 s on 8 vCPUs (AMD EPYC).", "LDA relaxations and responses to fields and strains, for 3 phases, in our DFT code (93 atoms): 1,589 s on 16 vCPUs (AMD EPYC).", "HSE06 relaxations and responses to fields and strains, for 3 phases, in our DFT code (93 atoms): 500 s on one H200."]}